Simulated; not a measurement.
{"formula": "CaAl2Si2O8", "space_group": "P-1", "property": "Seebeck coefficient against doping and temperature", "of": {"carriers": "holes"}, "method": {"name": "Boltzmann equation at a constant relaxation time, on r²SCAN's bands with spin–orbit coupling", "program": "The DFT code and BoltzTraP2 26.3.1", "known_error": "In our only tests with gaps over 1 eV in r²SCAN, on three oxides and TiCoSb, whose gaps reach 2.2 eV, it fell short of all 14 measured coefficients, typically by a third. Our checks add no k-points between the lines that a note describes, so a value can occasionally be off by several times what they show, above all where many bands cross near an edge, as in a supercell."}, "notes": ["Each mass is that of one parabolic band with as many holes and the same conductivity or Seebeck coefficient.", "The values without an axis are for grains of all orientations side by side. In so low a symmetry the axes are the conductivity's principal ones, which are found anew at each doping and temperature.", "While one sign of carrier conducts, the coefficient depends on how the relaxation time changes with energy, and not on its length. The second set of values has scattering in proportion to the density of states, which in doped crystals missed measurements by more, nearly always falling short, and sometimes had the wrong sign.", "Doping only moves the Fermi level in the static crystal's bands, which is crude at 10²¹ per cm³. Phonon drag and polarons are left out, and whether the crystal can be so doped or so heated isn't calculated.", "The remaining notes are on the crystal's structure and ground state.", "The gap in r²SCAN is typically 20 to 30% too narrow, by our tests."], "caution": "Some of these results are doubtful; see the notes after them.", "values": {"net_doping_per_cm3": [1e+18, 1e+19, 1e+20, 1e+21], "seebeck_coefficient_microvolt_per_K": {"300 K": [743, 544, 346, 154], "600 K": [807, 608, 410, 213], "900 K": [836, 637, 439, 240]}, "seebeck_coefficient_with_scattering_by_density_of_states_microvolt_per_K": {"300 K": [722, 523, 325, 135], "600 K": [802, 603, 405, 211], "900 K": [834, 635, 437, 239]}, "seebeck_coefficient_by_axis_microvolt_per_K": {"best conducting": {"300 K": [731, 532, 334, 144], "600 K": [804, 606, 407, 212], "900 K": [834, 636, 437, 239]}, "second": {"300 K": [786, 587, 388, 182], "600 K": [813, 614, 415, 213], "900 K": [840, 641, 442, 243]}, "third": {"300 K": [788, 589, 391, 190], "600 K": [818, 619, 420, 219], "900 K": [843, 645, 446, 247]}}, "conductivity_over_relaxation_time_1e18_per_ohm_m_s": {"300 K": [0.0024, 0.024, 0.24, 2.0], "600 K": [0.0016, 0.016, 0.16, 1.4], "900 K": [0.0012, 0.012, 0.12, 1.1]}, "conductivity_over_relaxation_time_by_axis_1e18_per_ohm_m_s": {"best conducting": {"300 K": [0.0058, 0.058, 0.56, 4.6], "600 K": [0.0035, 0.035, 0.35, 3.2], "900 K": [0.0027, 0.027, 0.27, 2.5]}, "second": {"300 K": [0.00094, 0.0094, 0.095, 0.96], "600 K": [0.00073, 0.0073, 0.072, 0.69], "900 K": [0.00057, 0.0057, 0.056, 0.54]}, "third": {"300 K": [0.00061, 0.0061, 0.061, 0.6], "600 K": [0.00049, 0.0049, 0.048, 0.46], "900 K": [0.00039, 0.0039, 0.039, 0.37]}}, "fermi_level_below_the_valence_band_top_eV": {"300 K": [-0.18, -0.12, -0.06, 0.01], "600 K": [-0.4, -0.28, -0.16, -0.04], "900 K": [-0.64, -0.46, -0.28, -0.1]}, "conductivity_mass_in_electron_masses": {"300 K": [12, 12, 12, 14], "600 K": [18, 18, 18, 20], "900 K": [23, 23, 23, 25]}, "seebeck_mass_in_electron_masses": {"300 K": [6.9, 6.9, 6.8, 6.3], "600 K": [5.7, 5.7, 5.6, 5.4], "900 K": [4.7, 4.7, 4.7, 4.5]}, "highest_power_factor_over_relaxation_time_1e10_W_per_m_K2_s": {"300 K": 5.0, "600 K": 6.6, "900 K": 6.6}, "doping_at_that_power_factor_per_cm3": {"300 K": 7e+20, "600 K": 1e+21, "900 K": 1e+21}, "seebeck_coefficient_at_that_power_factor_microvolt_per_K": {"300 K": 185, "600 K": 213, "900 K": 240}, "gap_of_these_bands_eV": 5.61}, "structure": {"cell": {"a": 8.149, "b": 8.765, "c": 9.474, "alpha": 89.68, "beta": 82.3, "gamma": 84.89}, "sites": [["Ca", "2i", 0.1892, 0.0816, 0.0767], ["Ca", "2i", 0.2677, 0.4224, 0.5], ["Al", "2i", 0.0238, 0.7778, 0.555], ["Al", "2i", 0.1114, 0.7278, 0.0475], ["Al", "2i", 0.3802, 0.4324, 0.8101], ["Al", "2i", 0.4997, 0.0598, 0.3112], ["Si", "2i", 0.0016, 0.4458, 0.2061], ["Si", "2i", 0.1064, 0.07, 0.706], ["Si", "2i", 0.4044, 0.7607, 0.4459], ["Si", "2i", 0.4762, 0.7462, 0.9544], ["O", "2i", 0.0066, 0.0651, 0.331], ["O", "2i", 0.0088, 0.7002, 0.8982], ["O", "2i", 0.026, 0.12, 0.8703], ["O", "2i", 0.0664, 0.3778, 0.3531], ["O", "2i", 0.089, 0.2071, 0.5901], ["O", "2i", 0.1337, 0.5592, 0.1377], ["O", "2i", 0.1828, 0.4658, 0.7539], ["O", "2i", 0.2282, 0.6983, 0.5108], ["O", "2i", 0.2924, 0.8255, 0.0217], ["O", "2i", 0.295, 0.0102, 0.7122], ["O", "2i", 0.3725, 0.9148, 0.3596], ["O", "2i", 0.3955, 0.2802, 0.9289], ["O", "2i", 0.4329, 0.1314, 0.1536], ["O", "2i", 0.4455, 0.5958, 0.8723], ["O", "2i", 0.4748, 0.2154, 0.4325], ["O", "2i", 0.4974, 0.3887, 0.6414]], "relaxed_in": "r²SCAN", "starting_structure": "a calculated one from the Materials Project"}, "ground_state": {"method": "r²SCAN", "program": "dft", "energy_above_hull_meV_per_atom": 4, "magnetic_order": "none"}, "notes_on_the_results": {"notes": ["The holes are so heavy that they may hop rather than move in bands, which the calculation assumes.", "The bands have a gap of 5.61 eV, against a gap of 5.61 eV without spin–orbit coupling.", "Within 0.3 eV of their top, the valence bands have maxima at Γ (one valley), at the zone-boundary point k = (0, 0.5, −0.5) (one valley, 0.03 eV lower), at a point near k = (0.02, −0.27, 0.27) (2 valleys, 0.07 eV lower), at the zone-boundary point k = (0, 0, 0.5) (one valley, 0.11 eV lower) and further off at other points. Here k is in the reciprocal axes of the conventional cell. Valleys with a barrier of under 15 meV between them count as one. Where two bands cross, the interpolation can make the crossing look like a valley.", "The sums count the calculated bands' states within 1.2 eV of the band edges, with BoltzTraP2's limit on the Fermi function's argument (fd._FD_XMAX) set to 60. For the second set, our script finds the mean squared velocity at each energy in bins of 0.005 meV, on up to eight randomly shifted k-meshes.", "BoltzTraP2 interpolated the bands from 866 k-points that symmetry leaves distinct, and misses further points near the edges by about 1 meV. The crystal's lattice planes lie up to 9.4 Å apart, so each k-point near a band edge was put on a line of 16 across the zone, at right angles to those planes. As a check, the sums were repeated with lines of half as many, and with a Fourier series that is smoother from one line to the next, each time with other random shifts. That changes the given tables of Seebeck coefficients and conductivities by 3% or less, with a coefficient's size taken as at least 86 μV/K and at most 500.", "The highest power factor is sought among the dopings of 10¹⁷ to 10²¹ per cm³ that give the coefficient the carriers' own sign, and leave the Fermi level within 0.5 eV of the gap. At 600 and 900 K it is still rising at one of those limits."]}, "run_times": {"this_property": ["r²SCAN+SOC single point with band energies, 3 runs (52 atoms, 16 k-points): from 65 s (bands at 31 k-points) to 2.7 min (bands at 94 k-points) on 16 vCPUs (AMD EPYC), summing to 5.5 min.", "r²SCAN+SOC single point with band energies, 5 runs (52 atoms, 16 k-points): from 4.5 min (bands at 144 k-points) to 12 min (bands at 145 k-points) on 16 vCPUs (Intel Xeon), summing to 43 min.", "BoltzTraP2, band interpolation and Boltzmann transport, 3 runs (52 atoms, 27 bands): from 19 s (434 irreducible k-points) to 25 s (866 irreducible k-points) on 4 vCPUs (AMD EPYC), summing to 68 s.", "BoltzTraP2, band interpolation and search for valleys (52 atoms, 27 bands, 150 irreducible k-points): 3 s on 4 vCPUs (Intel Xeon).", "Together these used 13 vCPU-hours."]}}